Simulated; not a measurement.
{"material": "Pm-3m LaMg(111) on Pm-3m Pd₃Sn(111)", "family": "joints between two conductors", "design": {"substrate": "Pd3Sn", "film": "LaMg", "fit": 1}, "method": "One abrupt interface between two stoichiometric slabs in vacuum, at 0 K, with the film strained to the substrate. Indices are on the axes of each space group's standard setting. Each crystal was relaxed beforehand in r²SCAN+rVV10 in VASP. The learned potential PET-MAD ranked its faces and endings, and with D3 chose the arrangement, and but for magnetic metals and some other magnets set the film's thinning and inner displacements and each slab's far face, which DFT holds as they are. r²SCAN+rVV10 in our DFT code (PAW, 480 eV, dipole correction) relaxed up to 6 Å on each side of the interface, and the same atoms of each slab alone, for up to three pairs of endings. The values are those of the pair with the highest work of separation less the cost of its two cuts, which is the potential's less what the bare slabs gain in DFT.", "check_against_measurements": {"summary": "The works were compared with published values for 30 pairs. The 6 pairs of solid elements, whose values rest on estimated surface energies, were 0.27 J/m² off (root mean square), but the 24 of a metal on a carbide, nitride or boride, mostly measured as liquid drops and then raised by 28% (the median by which the solid metals' calculated surface energies exceed their liquids' measured surface tensions), were 1.3 J/m² too high on average, and their differences hardly beat predicting none (1.15 against 1.26 J/m²). The work functions of 41 faces, nearly all of elements, were 0.31 eV off, and 0.11 eV too low on average. Works between other compounds, and the distance, are unchecked. About a fifth of the library was added after this comparison: most of its magnets, ordered alloys and semimetals, every crystal of over 24 atoms, and those with Pr, Nd or a noble gas.", "properties": {"work of separation": {"bar": "missed, with an error in a change of 1.18 J/m², against a bar of 0.45 and 1.44 for predicting no change", "least_change_taken_as_resolved": "1.45 J/m²"}, "contact potential": {"bar": "missed, with an error in a change of 0.41 eV, against a bar of 0.30 and 0.82 for predicting no change", "least_change_taken_as_resolved": "0.45 eV"}}}, "warnings": ["Nothing tests how far the two crystals would react in time, or whether this interface could be grown. Other faces, endings or oxygen contents can give very different values."], "substrate": {"formula": "Pd3Sn", "space_group": "Pm-3m", "lattice_lengths_A": [3.993, 3.993, 3.993], "face": "(111)", "cells_in_the_ending": 1, "outer_planes_before_relaxing": "Pd₃Sn, Pd₃Sn at 2.3 Å", "on_the_relaxed_bare_face": "each element's outermost atom lies at a depth of 0.0 Å for Sn and 0.0 Å for Pd", "bare_work_function_eV": 4.73}, "film": {"formula": "LaMg", "space_group": "Pm-3m", "lattice_lengths_A": [3.963, 3.963, 3.963], "face": "(111)", "cells_in_the_ending": 1, "outer_planes_before_relaxing": "Mg, La at 1.1 Å, Mg at 2.3 Å", "on_the_relaxed_bare_face": "each element's outermost atom lies at a depth of 0.0 Å for Mg and 1.0 Å for La", "note": "The lattice lengths are the unstrained crystal's, and the bare levels the strained film's.", "bare_work_function_eV": 3.38}, "fit": "1 cell of LaMg(111) on 1 of Pd₃Sn(111), with [01-1] along [10-1], in 27.6 Å² and 32 atoms; the film is strained by +0.8% and +0.8% in the plane and −0.2% along its normal", "values": {"work_of_separation_J_per_m2": 2.7, "shortest_distance_across_A": 2.65, "contact_potential_eV": -1.36}, "standard_errors": {"work_of_separation_J_per_m2": 0.02, "contact_potential_eV": 0.43, "shortest_distance_across_A": 0.06}, "definitions": {"work_of_separation_J_per_m2": "The energy to part the interface into two relaxed slabs, with the film still strained.", "shortest_distance_across_A": "The shortest distance between an atom of the substrate and one of the film.", "contact_potential_eV": "The film's work function less the substrate's, on the bare faces that join.", "standard_errors": "Rough allowances for tied endings, a field in a slab, charge in r²SCAN's bands or a semimetal's gap on the k-mesh. They aren't statistical, and leave out the method's own error."}, "search": ["the learned potential PET-MAD, with D3's dispersion, relaxed 32 placings of 2 pairs of endings, and has a work of separation of 2.75 J/m² for this one", "Pd₃Sn ends, before relaxing and in one cell of its face, in Pd₃Sn, Pd₃Sn at 2.3 Å", "LaMg ends, before relaxing and in one cell of its face, in Mg, La at 1.1 Å, Mg at 2.3 Å"], "other_endings": ["in the same DFT with LaMg ending in La, Mg at 1.1 Å, La at 2.3 Å, which ranks 0.04 J/m² behind: contact potential −2.22 eV and work of separation 2.65 J/m², with a bare work function of 2.52 eV for LaMg and La–Pd nearest across (its joined cell's furthest atom, of Pd, moved 0.55 Å)", "another pair of endings ties with the first, in this ranking or in the potential's alone, so its values could have come first"], "bonding": "shortest distance across 2.65 Å (Mg–Pd, the film's atom first); contacts within 1.17 times their covalent radii and 0.7 Å of both atoms' shortest: Mg–Pd 10.9 per nm² at 2.65 Å, La–Pd 10.9 per nm² at 2.94–2.96 Å", "structure": {"cell_A": [[5.647, 0.0, 0.0], [-2.824, 4.89, 0.0], [0.0, 0.0, 38.4]], "symbols": "Pd Pd Pd Sn Pd Pd Pd Sn Pd Pd Pd Sn Pd Pd Pd Sn Pd Pd Pd Sn La Mg La Mg La Mg La Mg La Mg La Mg", "substrate_atoms": 20, "positions_from_the_learned_potential_A": [[4.24, 0.81, 7.63], [2.82, 3.26, 7.62], [1.41, 0.81, 7.62], [-0.0, 3.26, 7.53], [1.4, 2.45, 9.87], [-0.0, 4.89, 9.88], [-1.41, 2.45, 9.88], [-2.82, 4.89, 9.86], [-1.41, 4.08, 12.16], [-0.0, 1.63, 12.16], [1.41, 4.08, 12.16], [2.82, 1.63, 12.16], [4.26, 0.81, 14.47], [2.84, 3.28, 14.48], [1.41, 0.82, 14.45], [0.01, 3.26, 14.39], [1.42, 2.43, 16.74], [2.81, 0.01, 16.74], [4.21, 2.42, 16.76], [2.82, 4.88, 16.98], [-2.79, 4.89, 30.87], [2.86, 1.63, 29.79], [0.03, 3.26, 28.79], [0.03, 0.01, 27.63], [2.85, 1.64, 26.43], [0.02, 3.27, 25.33], [0.02, 0.01, 24.19], [2.85, 1.64, 22.92], [0.02, 3.26, 22.06], [0.02, 0.0, 20.7], [2.84, 1.64, 19.24], [0.02, 3.27, 18.8]], "relaxed_positions_A": [[4.24, 0.81, 7.63], [2.82, 3.26, 7.62], [1.41, 0.81, 7.62], [-0.0, 3.26, 7.53], [1.4, 2.45, 9.87], [-0.0, 4.89, 9.88], [-1.41, 2.45, 9.88], [-2.82, 4.89, 9.86], [-1.41, 4.08, 12.16], [0.0, 1.63, 12.16], [1.41, 4.08, 12.16], [2.82, 1.63, 12.16], [4.24, 0.82, 14.48], [2.82, 3.26, 14.48], [1.41, 0.82, 14.47], [-0.0, 3.26, 14.38], [1.41, 2.44, 16.78], [2.82, 0.01, 16.78], [4.22, 2.44, 16.79], [2.82, 4.89, 16.81], [-2.79, 4.89, 31.0], [2.85, 1.63, 29.93], [0.02, 3.26, 28.92], [0.02, 0.0, 27.76], [2.84, 1.63, 26.57], [0.02, 3.27, 25.47], [0.02, 0.01, 24.32], [2.83, 1.64, 23.05], [0.02, 3.26, 22.16], [0.02, -0.0, 20.8], [2.82, 1.64, 19.25], [0.0, 3.27, 18.87]], "largest_force_eV_per_A": 0.012}, "run_times": ["structure search with the learned potential PET-MAD and D3 (32 atoms): 100 s on 16 vCPUs (AMD EPYC).", "r²SCAN+rVV10 relaxation of a slab in our DFT code, 5 runs (12 to 32 atoms): 23 to 147 s each on 16 vCPUs (AMD EPYC).", "r²SCAN+rVV10 single point of a slab in our DFT code, 5 runs (12 to 32 atoms): 32 to 114 s each on 16 vCPUs (AMD EPYC, Intel Xeon)."]}